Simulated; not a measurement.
{"formula": "Ta(NH3)3F5", "space_group": "P2_1/c", "property": "band gap", "method": {"name": "HSE06, without phonons or spin–orbit coupling, but for the values that name the coupling", "program": "dft", "known_error": "In our tests on crystals of molecules or rare-gas atoms, HSE06's gap was 2 to 4.6 eV narrower than our G₀W₀'s and 3.8 narrower than one measured band gap, though 0.3 above one edge of absorption."}, "notes": ["The change that spin–orbit coupling makes to the gap is from HSE06 made self-consistent with it.", "Coordinates of k are in the reciprocal axes of the conventional cell."], "structure": {"cell": {"a": 5.058, "b": 11.504, "c": 10.073, "beta": 94.99}, "sites": [["Ta", "4e", 0.0386, 0.137, 0.2275], ["N", "4e", 0.1681, 0.6515, 0.4826], ["N", "4e", 0.2128, 0.2021, 0.639], ["N", "4e", 0.2984, 0.0026, 0.3444], ["H", "4e", 0.0598, 0.609, 0.5483], ["H", "4e", 0.1629, 0.1294, 0.6889], ["H", "4e", 0.18, 0.1907, 0.5388], ["H", "4e", 0.2045, 0.7327, 0.52], ["H", "4e", 0.2369, 0.5152, 0.9359], ["H", "4e", 0.2987, 0.5735, 0.7931], ["H", "4e", 0.3463, 0.6102, 0.4827], ["H", "4e", 0.4115, 0.2142, 0.6603], ["H", "4e", 0.4881, 0.0337, 0.3554], ["F", "4e", 0.1356, 0.0113, 0.8202], ["F", "4e", 0.1501, 0.5972, 0.108], ["F", "4e", 0.2403, 0.7547, 0.2636], ["F", "4e", 0.2547, 0.2219, 0.3644], ["F", "4e", 0.3132, 0.0848, 0.1182]], "relaxed_in": "r²SCAN+rVV10", "starting_structure": "a calculated one from the Materials Project"}, "values": {"band_gap_eV": 6.73, "gap_type": "indirect", "valence_top_at": "Γ", "conduction_bottom_at": "zone-boundary point k = (0.5, 0, 0)", "least_direct_gap_eV": 6.77, "least_direct_gap_at": "Γ", "band_gap_with_spin_orbit_eV": 6.7, "least_direct_gap_with_spin_orbit_eV": 6.74}, "ground_state": {"method": "r²SCAN+rVV10", "program": "dft", "energy_above_hull_meV_per_atom": 0, "band_gap_eV": 5.38, "band_gap_with_spin_orbit_eV": 5.36, "magnetic_order": "none"}, "run_times": {"this_property": ["HSE06 single point with band energies, 2 runs (72 atoms, bands at 1 k-point): 95 s (8 k-points) and 3.4 min (12 k-points) on 16 vCPUs (AMD EPYC).", "HSE06+SOC single point with band energies (72 atoms, 8 k-points, bands at 1 k-point): 63 min on 8 vCPUs (AMD EPYC).", "Together these used 9.7 vCPU-hours."]}}